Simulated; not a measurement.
{"film": "amorphous In–Ga–Zn oxide (In:Ga:Zn = 2:1:2)", "defect": "one H in an oxygen vacancy", "method": "Plane-wave PAW DFT in VASP 6.6.1, with the potentials In_d, Ga_d_GW, Zn, O and H, at 450 eV, in a periodic amorphous cell of about 72 metal atoms, made self-consistent at the one k-point (¼, ¼, ¼). Each run begins with a rough one in PBEsol, which in a charged cell gives a BRMIX warning, as it starts from neutral atoms. Every run is a single point at a structure that r²SCAN relaxed in our DFT code, in a cell that a learned potential had quenched. A defect's structure is a minimum from a search about one site. It needn't be the lowest there, nor its charge the stable one. The cell has one defect for about 100 O, and a uniform background cancels any charge. Its O are matched to the perfect film's by the least movement, which also names any vacant site, and a distance from the defect is from the nearest of that site and its H. r²SCAN and LAK are meta-GGAs, and HSE06 is a screened hybrid. A quadrupole coupling, as NMR sees it, is C_Q = eQV_zz/h, where V_zz is the largest principal value in size of the electric field gradient at the nucleus, with the atoms at rest and no spin. η is that tensor's asymmetry, from 0 to 1, and near 1 the sign of C_Q means little. Q is 2.85783 for ²H, −25.58 for ¹⁷O, 772 for ¹¹⁵In, 107 for ⁷¹Ga and 122 for ⁶⁷Zn, in mb (Pyykkö, Mol. Phys. 116, 1328, 2018), the last good to 8%. The cores are frozen, so their polarisation is left out. The atoms described are any H, any hydroxyl's O, the nearest metal to any H on metal and, where electrons are trapped, the nearby metal or pair of metals whose spheres gain most s electrons in r²SCAN. Beside an H, those must also match the metals that hold the electrons in our DFT code. If that leaves no O or no metal, the most changed one is added, which is that within 4 Å whose 1s level the defect moves most, up or down. In, Ga and Zn count as bonded to O within 2.65, 2.35 and 2.5 Å, and to H within 2.45, 2.2 and 2.25, and H to O within 1.3.", "film's_making": "The film is modelled by 7 cubic, periodic and stoichiometric cells of 161 atoms, with no surface and no hydrogen of their own. A learned potential cooled each from a melt, at 10 K/ps from 1,900 to 700 K, at no pressure. 1 more of this film's cells was dropped for beginning to crystallise. r²SCAN relaxed the cells to zero pressure, though a cube keeps a shear stress of about 1 GPa, and aged them: it put a vacancy (neutral, and +2) or a proton at each O, or a hydride beside each metal atom, relaxed, undid that and relaxed again, and kept any form that was over 0.04 eV lower with no O–O or metal–metal bond. A wider search can still find lower ones. A sputtered or ALD film isn't made so, and its structure may differ.", "known_errors": "Against PySCF's r²SCAN with all electrons in 11 small molecules, the gradients at In, Ga and Zn were on average 10 to 12% too small with the usual potentials, and 2 to 4% with semicore ones, which free the next s and p shells. With either they were about 4% too small at O, and 3% too large at H. In four cells of amorphous InGaZnO₄, semicore potentials raised In's by 10%, Ga's by 9% and Zn's by 4%. No value here is corrected for that. In five defects' cells with the usual potentials, a cutoff of 600 eV or four k-points moved an element's in r²SCAN by under 1% on average. No larger cell was tried, and no second code has repeated a film.", "lab_check": "Against seven measured couplings of Zn, Ga and O in crystalline oxides and hydroxides, r²SCAN's median miss was 20%, which misses our bar of 15%, LAK's 20% and HSE06's 18%. r²SCAN's were 20 to 26% too small at three Ga, 43% at the one Zn, and up to 17% too large at three O. With semicore potentials, which we tried afterwards, its median miss was 18%. We found none at In or H, or in a film.", "series": "Quadrupole couplings: single H atoms in oxygen vacancies in amorphous In–Ga–Zn oxide (In:Ga:Zn = 2:1:2)", "cell": {"name": "cell 1, site 77", "atoms_with_no_defect": "In28 Ga14 Zn28 O91", "side_Å": 12.74, "film's_density_g/cm³": 6.03}, "charge": "+1", "hydrogen_is": "H on metal", "metals_about_the_vacant_site_in_the_perfect_film": "In3", "atoms_within_4_Å_of_the_defect_or_described_below,_by_their_numbers_in_this_cell,_xyz_in_Å": "the vacant site: 0.04 -0.52 -0.13; H 160: 0.00 0.00 0.00; In 7: -1.34 0.55 1.12; In 18: 2.10 -0.03 -0.02; O 151: 1.96 -1.77 -1.12; In 13: 0.22 -2.93 -1.04; O 85: -1.42 -1.75 -2.04; O 89: 1.84 1.85 -0.87; O 149: 2.01 0.14 2.09; O 143: -0.95 -1.03 2.77; O 70: -3.04 -0.41 0.46; O 97: -0.52 1.68 2.72; In 3: -1.31 0.13 -3.04; Ga 35: 0.55 2.64 -1.98; O 150: -1.18 -3.63 0.26; O 82: 0.77 0.30 -3.31; O 152: -1.16 2.13 -2.37; Zn 46: 1.44 2.03 2.44; O 126: -2.20 2.58 0.78; Zn 61: -3.22 -1.32 -1.24; In 26: 2.09 -1.27 -3.31; In 14: 0.99 -1.07 3.65", "nuclei": [{"nucleus": "²H of atom 160", "is": "an H on metal", "neighbours_(and_how_many_O_each_metal_has)": "In at 1.83 Å (4 O), In at 2.10 Å (4 O); nearest O at 2.75 and 2.87 Å", "C_Q_MHz": {"r²SCAN": 0.055, "LAK": 0.058, "HSE06": 0.057}, "η": {"r²SCAN": 0.17, "LAK": 0.17, "HSE06": 0.17}}, {"nucleus": "¹⁷O of atom 151", "is": "the most changed O within 4 Å", "neighbours_(and_how_many_O_each_metal_has)": "In at 2.06 Å (4 O), In at 2.09 Å (5 O), In at 2.25 Å (6 O), In at 2.54 Å (7 O)", "from_the_defect_Å": 2.5, "in_the_perfect_film": "In at 2.12 Å (5 O), In at 2.16 Å (6 O), In at 2.21 Å (6 O), In at 2.25 Å (7 O)", "moved_from_there_Å": 0.25, "in_the_perfect_film_in_r²SCAN": {"C_Q_MHz": 1.22, "η": 0.81}, "C_Q_MHz": {"r²SCAN": 2.88, "LAK": 2.65, "HSE06": 3.05}, "η": {"r²SCAN": 0.5, "LAK": 0.43, "HSE06": 0.53}}, {"nucleus": "¹¹⁵In of atom 7", "is": "the nearest metal to an H on metal", "neighbours": "O at 2.07, 2.12, 2.23 and 2.31 Å; H at 1.83 Å; nearest metal Zn at 3.17 Å", "from_the_defect_Å": 1.83, "in_the_perfect_film": "O at 2.07, 2.08, 2.12, 2.28 and 2.32 Å; nearest metal Zn at 3.18 Å", "moved_from_there_Å": 0.14, "in_the_perfect_film_in_r²SCAN": {"C_Q_MHz": 249, "η": 0.65}, "C_Q_MHz": {"r²SCAN": 224, "LAK": 221, "HSE06": 237}, "η": {"r²SCAN": 0.76, "LAK": 0.77, "HSE06": 0.8}}], "other_atoms_within_4_Å": {"columns": "the atom (and its neighbours), its distance from the defect in Å, C_Q in MHz in the perfect film in r²SCAN, the same here in r²SCAN, LAK and HSE06, and η here in r²SCAN", "rows": ["In 18 (4 O and 1 H, was 5 O) 2.10 -159 110 109 117 0.94", "In 13 (5 O, was 6 O) 2.58 -235 -309 -305 -326 0.67", "O 85 (In2Zn2) 2.70 -1.60 -1.73 1.54 -1.93 0.85", "O 89 (In2GaZn) 2.76 2.96 -3.38 -3.17 -3.56 0.97", "O 149 (In2Zn2) 2.90 -2.09 -1.99 -1.83 -2.20 0.42", "O 143 (In3Zn) 3.10 2.04 2.02 1.80 2.20 0.36", "O 70 (InZn2) 3.11 4.54 4.87 4.44 5.14 0.42", "O 97 (In2Zn2) 3.24 3.67 3.43 3.23 3.59 0.32", "In 3 (5 O) 3.27 191 176 173 185 0.38", "Ga 35 (4 O) 3.34 -17.3 -18.6 -18.7 -19.5 0.38", "O 150 (In2Ga) 3.36 4.06 3.53 3.27 3.68 0.96", "O 82 (In2Zn) 3.37 -3.00 -3.10 -2.83 -3.35 0.24", "O 152 (InGaZn) 3.39 4.00 3.65 3.38 3.83 0.75", "Zn 46 (4 O) 3.48 25.3 24.0 24.1 24.1 0.81", "O 126 (In3Zn) 3.48 -2.91 -2.93 -2.71 -3.12 0.40", "Zn 61 (4 O) 3.54 17.1 16.0 16.3 16.4 0.18", "In 26 (6 O) 3.86 -278 -299 -298 -317 0.70", "In 14 (5 O) 3.92 -259 -267 -264 -281 0.56"]}, "run_times": ["r²SCAN ground state, with core levels and field gradients, in VASP, 2 runs (161 atoms): 555 to 853 s each on 16 vCPUs (Intel Xeon).", "LAK ground state, with core levels and field gradients, in VASP (161 atoms): 1,030 s on 16 vCPUs (AMD EPYC).", "HSE06 ground state, with core levels and field gradients, in VASP (161 atoms): 2,762 s on 16 vCPUs (AMD EPYC)."]}